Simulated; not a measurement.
{"formula": "SrFeZr2N4", "space_group": "Cmcm", "property": "altermagnetism and spin splitting", "method": {"name": "r²SCAN", "program": "dft", "known_error": "Its classing of a given order agreed with a second analysis for all 137 antiferromagnets in our tests, so it is as sure as the calculated order and structure."}, "notes": ["The remaining notes are on the crystal's structure and ground state.", "r²SCAN can give a metal moments that are too large, or that the real one lacks, and can choose the wrong order."], "caution": "The crystal's structure or ground state is in some doubt; see the notes after the results.", "structure": {"cell": {"a": 3.296, "b": 11.263, "c": 11.265}, "sites": [["Sr", "4c", 0, 0.0992, 0.25], ["Fe", "4c", 0, 0.8304, 0.25], ["Zr", "8f", 0, 0.3677, 0.0476], ["N", "4a", 0, 0, 0], ["N", "4c", 0, 0.4213, 0.25], ["N", "8f", 0, 0.2624, 0.609]], "relaxed_in": "r²SCAN", "starting_structure": "a calculated one from the Alexandria database"}, "values": {"is_altermagnet": false, "largest_spin_moment_within_a_sphere_μB": 2.79}, "ground_state": {"method": "r²SCAN", "program": "dft", "energy_above_hull_meV_per_atom": 0, "magnetic_order": "antiferromagnetic"}, "notes_on_the_results": {"notes": ["In the calculated order, spins are opposed in all of the Fe–Fe pairs at 3.30 Å. The real crystal's pattern can be another.", "It isn't an altermagnet, since a translation takes one spin's atoms to the other's, which makes the two spins' bands the same at every k-point. None of the orders that were searched is one.", "The remaining notes are on the crystal's structure and ground state.", "In its magnetic order, a distortion strains the crystal by up to 0.3% and shifts atoms by up to 0.04 Å, which is averaged out in the structure that is given.", "Without a U, r²SCAN may turn an insulating nitride with moments into a metal: in our tests HSE06 opened a gap of over 0.3 eV in 12 of 40 such metals."]}}